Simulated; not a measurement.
{"series": "AlH3(N(CH3)3)* → AlH2(N(CH3)3)* + H* on CoAl(110)", "what_changes": "the layer that covers the face", "about": "These values are gathered from the members' own records, and the series may have further members that aren't given here. A pair of members is compared in the methods that have both. The methods disagree on it if two put it in opposite orders, each by more than any stated margin, and it's otherwise too close to tell if one is within that margin. Signs are counted likewise. A percentage is null where the mean size is within the margin. Agreement between methods doesn't show that they're right.", "quantities": [{"quantity": "the top above the free molecule, in eV", "methods_and_checks": ["Plane-wave PAW DFT. rev-vdW-DF2 made the structures and vibrations, from starts that learned potentials proposed, and r²SCAN+rVV10, optB88-vdW and RPBE are single points on those structures. optB88-vdW is close kin to rev-vdW-DF2, so their agreement shows little. RPBE has no dispersion, so it binds large fragments too weakly, to the slab and to each other. A star marks what is adsorbed. Energies are electronic, with no zero-point energy unless they say so. PET-MAD ran with D3 dispersion. A covered cell keeps its whole layer, and no barrier to getting through that is counted. Against 15 barriers of small molecules on Ru, Rh, Ir and NiAl, derived from measurements (three are those of functionals that match molecular beams, one of them RPBE), the mean absolute error was 0.41 eV (46% of the mean size) in rev-vdW-DF2, 0.50 (55%) in r²SCAN+rVV10, 0.35 (39%) in optB88-vdW and 0.16 (18%) in RPBE. On average rev-vdW-DF2 put the 7 from the gas 0.56 eV (77%) too low, the 5 splittings on the surface 0.29 eV (31%) too low and the 3 recombinations 0.28 eV (22%) too high. In rev-vdW-DF2, 29 differences between them of over 0.2 eV (0.87 on average) were 58% off, and 86% had the right sign. So rev-vdW-DF2 missed our pass mark (0.2 eV and 25%, with differences under 50% off and 85% right in sign). RPBE met it. Trends between faces are barely tested. No measured case had a halogen, a precursor or a large ligand, or was on Mo or a silicide. That check is of clean faces. Among spectators only two values were checked, water's binding among O on Ru and CO's barrier to burning among O on Rh (with 0.44 of a layer, against the measured 0.5), and the mean absolute error was 0.18 eV (20% of the mean size) in rev-vdW-DF2, 0.33 (37%) in r²SCAN+rVV10, 0.18 (21%) in optB88-vdW and 0.27 (30%) in RPBE. These are too few for a pass."], "members": [{"member": "none", "rev-vdW-DF2": -3.4, "r²SCAN+rVV10": -3.87, "optB88-vdW": -3.24, "RPBE": -2.44}, {"member": "CH2CHCH2*, 3 in the cell, or 3.3 a nm²", "note": "Its own record lists doubts.", "rev-vdW-DF2": -2.49, "r²SCAN+rVV10": -3.04, "optB88-vdW": -2.38, "RPBE": -1.05}, {"member": "PF3*, 3 in the cell, or 3.3 a nm²", "note": "Its own record lists doubts.", "rev-vdW-DF2": -3.41, "r²SCAN+rVV10": -3.88, "optB88-vdW": -3.33, "RPBE": -1.96}, {"member": "CO*, 6 in the cell, or 6.6 a nm²", "note": "Its own record lists doubts.", "rev-vdW-DF2": -2.01, "r²SCAN+rVV10": -2.52, "optB88-vdW": -1.96, "RPBE": -0.43}, {"member": "Cl*, 6 in the cell, or 6.6 a nm²", "note": "Its own record lists doubts. ", "rev-vdW-DF2": -2.57, "r²SCAN+rVV10": -2.92, "optB88-vdW": -2.54, "RPBE": -1.46}, {"member": "Al*, 13 in the cell, or 14.3 a nm²", "note": "Its own record lists doubts.", "r²SCAN+rVV10": -1.43, "optB88-vdW": -1.24, "RPBE": -0.42}, {"member": "Co*, 16 in the cell, or 17.6 a nm²", "note": "Its own record lists doubts.", "rev-vdW-DF2": -2.79, "optB88-vdW": -2.6, "RPBE": -1.4}]}]}